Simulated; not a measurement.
{"formula": "Ca2MgP2", "space_group": "Cmc2_1", "property": "Raman spectrum", "method": {"name": "harmonic modes at Γ, from force constants, Born charges and Raman tensors by perturbation theory in r²SCAN, with Placzek's formula for a powder's areas at 532 nm and 300 K, off resonance", "program": "The DFT code, with our own scripts for the modes, their symmetries and their areas", "known_error": "In our tests on 40 insulators, half of 110 measured Raman lines were met within 1.4%, and nine in ten within 7%; the line of largest area was the one that is measured strongest in 8 of 10 crystals (whose spectra we took from memory), and no efficiency was set against a measured one."}, "notes": ["Strongest means of largest area. Widths aren't calculated, and a narrow line may stand taller.", "Only a few kinds of bond are examined in naming a mode's motion, so it may also stretch others.", "The remaining notes are on the crystal's structure and ground state.", "The gap in r²SCAN is typically 20 to 30% too narrow, by our tests."], "caution": "Some of these results are doubtful; see the notes after them.", "values": {"lines_allowed_by_symmetry": 27, "strongest_line_cm-1": 203, "strongest_line_percent_of_area": 12, "strongest_line_efficiency_1e-9_per_cm_per_sr": 130, "total_efficiency_1e-9_per_cm_per_sr": 1100, "lines": [{"frequency_cm-1": 127, "symmetry": "A1", "area_percent_of_strongest": 36, "kinetic_energy_and_motion": "Ca 58%, P 28%"}, {"frequency_cm-1": 131, "symmetry": "A2", "area_percent_of_strongest": 15, "kinetic_energy_and_motion": "Ca 87%"}, {"frequency_cm-1": 133, "symmetry": "B1", "area_percent_of_strongest": 4, "kinetic_energy_and_motion": "Ca 89%"}, {"frequency_cm-1": 133, "symmetry": "B2", "area_percent_of_strongest": "<1", "kinetic_energy_and_motion": "Ca 72%, Mg 16%"}, {"frequency_cm-1": 135, "symmetry": "A1", "area_percent_of_strongest": 20, "kinetic_energy_and_motion": "Ca 73%, P 23%"}, {"frequency_cm-1": 163, "symmetry": "A1", "area_percent_of_strongest": 77, "kinetic_energy_and_motion": "Ca 80%, P 17%"}, {"frequency_cm-1": 165, "symmetry": "A2", "area_percent_of_strongest": 17, "kinetic_energy_and_motion": "Ca 94%"}, {"frequency_cm-1": 171, "symmetry": "B2", "area_percent_of_strongest": 13, "kinetic_energy_and_motion": "P 53%, Ca 31%, Mg 17%"}, {"frequency_cm-1": 184, "symmetry": "A2", "area_percent_of_strongest": 41, "kinetic_energy_and_motion": "P 52%, Mg 35%"}, {"frequency_cm-1": 194, "symmetry": "B2", "area_percent_of_strongest": "<1", "kinetic_energy_and_motion": "Ca 69%, Mg 22%"}, {"frequency_cm-1": 198, "symmetry": "A2", "area_percent_of_strongest": 8, "kinetic_energy_and_motion": "P 94%"}, {"frequency_cm-1": 203, "symmetry": "A1", "area_percent_of_strongest": 100, "kinetic_energy_and_motion": "Mg 50%, Ca 30%, P 20%"}, {"frequency_cm-1": 207, "symmetry": "B2", "area_percent_of_strongest": 10, "kinetic_energy_and_motion": "Ca 59%, P 33%"}, {"frequency_cm-1": 210, "symmetry": "B1", "area_percent_of_strongest": 8, "kinetic_energy_and_motion": "P 57%, Mg 26%, Ca 18%"}, {"frequency_cm-1": 213, "symmetry": "A1", "area_percent_of_strongest": 77, "kinetic_energy_and_motion": "P 52%, Ca 41%"}, {"frequency_cm-1": 222, "symmetry": "A1", "area_percent_of_strongest": 77, "kinetic_energy_and_motion": "Ca 50%, P 46%"}, {"frequency_cm-1": 225, "symmetry": "B1", "area_percent_of_strongest": 28, "kinetic_energy_and_motion": "P 55%, Ca 44%"}, {"frequency_cm-1": 248, "symmetry": "B2", "area_percent_of_strongest": 32, "kinetic_energy_and_motion": "P 69%, Ca 26%"}, {"frequency_cm-1": 249, "symmetry": "B2", "area_percent_of_strongest": 15, "kinetic_energy_and_motion": "P 50%, Ca 46%"}, {"frequency_cm-1": 250, "symmetry": "A1", "area_percent_of_strongest": 78, "kinetic_energy_and_motion": "P 74%, Mg 20%"}, {"frequency_cm-1": 270, "symmetry": "A1", "area_percent_of_strongest": 68, "kinetic_energy_and_motion": "P 71%, Mg 25%; stretches Mg–P"}, {"frequency_cm-1": 289, "symmetry": "B2", "area_percent_of_strongest": 53, "kinetic_energy_and_motion": "P 82%"}, {"frequency_cm-1": 302, "symmetry": "B2", "area_percent_of_strongest": "<1", "kinetic_energy_and_motion": "Ca 40%, Mg 32%, P 28%"}, {"frequency_cm-1": 321, "symmetry": "B2", "area_percent_of_strongest": 6, "kinetic_energy_and_motion": "Mg 69%, P 26%; stretches Mg–P"}, {"frequency_cm-1": 345, "symmetry": "A1", "area_percent_of_strongest": 39, "kinetic_energy_and_motion": "Mg 57%, P 32%; stretches Mg–P"}, {"frequency_cm-1": 361, "symmetry": "B1", "area_percent_of_strongest": 4, "kinetic_energy_and_motion": "Mg 59%, P 40%; stretches Mg–P"}, {"frequency_cm-1": 362, "symmetry": "A2", "area_percent_of_strongest": 1, "kinetic_energy_and_motion": "Mg 58%, P 41%; stretches Mg–P"}], "optical_modes_by_where_symmetry_allows_them": {"Raman": "5A2", "Raman and infrared": "9A1 + 4B1 + 9B2"}, "mean_electronic_permittivity": 7.12}, "structure": {"cell": {"a": 4.175, "b": 15.83, "c": 7.132}, "sites": [["Ca", "4a", 0, 0.0371, 0], ["Ca", "4a", 0, 0.2021, 0.3394], ["Mg", "4a", 0, 0.4029, 0.1541], ["P", "4a", 0, 0.1757, 0.7454], ["P", "4a", 0, 0.44, 0.7952]], "relaxed_in": "r²SCAN", "starting_structure": "a calculated one, made by putting other elements into a structure from the Materials Project or the Crystallography Open Database and relaxing it with the learned potential PET-OMat"}, "ground_state": {"method": "r²SCAN", "program": "dft", "energy_above_hull_meV_per_atom": 0, "magnetic_order": "none"}, "notes_on_the_results": {"notes": ["The line at 250 cm⁻¹ is 78% as strong as the strongest, so the calculation's error could make them change places.", "In the vibration at 203 cm⁻¹, with the largest move of an atom taken as 0.1 Å, the first-order changes of length include −0.03 to +0.06 Å for Mg–P (2.52 to 2.68 Å long, and changing most at 2.68) and −0.06 to +0.06 Å for Ca–P (2.85 to 3.09 Å long, and changing most at 2.92).", "For the three strongest lines, the sites with at least 15% of the kinetic energy are: Mg (50%) and Ca2 (19%) in the A1 line at 203 cm⁻¹; P1 (44%), P2 (30%) and Mg (20%) in the A1 line at 250 cm⁻¹; Ca1 (41%) and Ca2 (40%) in the A1 line at 163 cm⁻¹. An element's sites are numbered in the structure's order.", "With a least direct gap of only 2.00 eV in r²SCAN, the Raman strengths are rough, and in our test a gap of 1.2 eV gave ZnO the wrong strongest line. They grow fast as a gap narrows, so any error in the gap shows in them, and a laser of 2.33 eV that is near the real gap, or above it, gives other strengths, by resonance.", "Polar modes are given at their transverse frequencies, with only the Raman area that is scattered within about 15 cm⁻¹ of those. Their longitudinal and oblique waves scatter at other frequencies, up to 407 cm⁻¹, and are left out of the lines, the total and the shares.", "A separate calculation of its harmonic spectrum, by frozen waves, found no imaginary mode at its own wavevectors."]}, "run_times": {"this_property": ["r²SCAN DFPT Γ-point phonons, permittivity and Born charges with their ground state (10 atoms, 60 k-points, further k-points of its own for the field's response): 31 s on 16 vCPUs (AMD EPYC).", "r²SCAN DFPT Raman tensors and χ⁽²⁾ with their ground state (10 atoms, 48 k-points, 162-point k-mesh for the density and further k-points of its own for the field's response): 2.6 min on 16 vCPUs (AMD EPYC).", "Together these used 50 vCPU-minutes."]}}